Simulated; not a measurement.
{"formula": "Mg2VO3(PO4)", "space_group": "Cm", "property": "relaxed structure and formation energy", "method": {"name": "r²SCAN", "program": "dft", "known_error": "On oxides and halides in our tests, it missed measured formation enthalpies by 0.07 eV per atom and volumes by 1% on average. Its competing phases and elements may have used any of our builds. Put on one zero, their energies agreed within 0.13 meV per atom in nine of ten, but about one magnetic run in fifty ended in another state."}, "notes": ["A learned potential took the relaxation's first steps, and DFT finished it. No distortion of lower symmetry was looked for, except any that an order of spins or orbitals brings, so the crystal may be unstable against one.", "The hull is built from a list of measured and predicted phases of these elements, in the same method. Most of those were relaxed by a learned potential and then loosely by DFT, which in a few left the potential's cell as it was.", "In our tests the cohesive energies of 22 transition metals missed by 0.4 eV per atom on average, and a compound carries its elements' errors in proportion.", "A label such as O1 counts that element's sites, in the structure's order.", "The formation energy is relative to hcp Mg, bcc V, black P (measured enthalpies usually start from red P or else from white P, which lies higher) and O₂ molecules.", "Our list of phases has no other structure of this formula, so none was compared.", "In our tests on thirteen oxides of pentavalent V, the gap in r²SCAN was from 13% narrower than the measured one to 30% wider, and more often wider."], "values": {"formation_energy_eV_per_atom": -2.774, "energy_above_hull_meV_per_atom": 8, "cohesive_energy_eV_per_atom": 5.62, "band_gap_eV": 3.39, "gap_is_direct": false, "least_direct_gap_eV": 3.41, "density_g_per_cm3": 3.24, "volume_Å3_per_atom": 11.32, "magnetic_order": "none", "dimensions_of_bonding": 3, "is_polar": true, "nearest_neighbours_Å": {"P–O": 1.53, "V–O": 1.69, "Mg–O": 2.01}, "neighbours": {"Mg": "6 O at 2.01 to 2.26 Å", "V": "5 O (4 at 1.69 to 1.78 and 1 at 2.35 Å)", "P": "4 O (2 at 1.53 and 2 at 1.55 Å)", "O1 and O5": "1 V at 1.69 to 1.70 Å and 2 Mg at 2.01 to 2.14 Å", "O2": "1 P at 1.55 Å and 1 V at 1.78 Å (P–O–V 167°)", "O3": "1 P at 1.55 Å, 2 Mg at 2.18 Å and 1 V at 2.35 Å", "O4": "1 P at 1.53 Å and 2 Mg at 2.09 and 2.26 Å"}, "shortest_distances_of_other_pairs_Å": {"Mg–Mg": 3.2, "Mg–V": 3.23}, "lowest_mixture_of_other_formulas": [{"formula": "Mg3(PO4)2", "space_group": "P2_1/c", "share_of_atoms": 0.591, "formation_energy_eV_per_atom": -2.855, "structure_is_from": "the Materials Project"}, {"formula": "MgV2O6", "space_group": "C2/c", "share_of_atoms": 0.409, "formation_energy_eV_per_atom": -2.676, "structure_is_by_analogy": true}], "energy_above_that_mixture_meV_per_atom": 8}, "structure": {"cell": {"a": 6.391, "b": 8.445, "c": 4.736, "beta": 103.15}, "sites": [["Mg", "4b", 0, 0.1893, 0], ["V", "2a", 0.2606, 0, 0.5975], ["P", "2a", 0.7276, 0, 0.4051], ["O", "2a", 0.1166, 0, 0.2489], ["O", "2a", 0.5243, 0, 0.5332], ["O", "2a", 0.9124, 0, 0.6813], ["O", "4b", 0.227, 0.3504, 0.2229], ["O", "4b", 0.2613, 0.169, 0.7904]], "relaxed_in": "r²SCAN", "before_relaxation": {"source": "a calculated one from the Open Quantum Materials Database", "space_group": "Cm", "cell": {"a": 6.315, "b": 8.437, "c": 4.733, "beta": 102.66}, "sites": [["Mg", "4b", 0, 0.1906, 0], ["V", "2a", 0.2508, 0, 0.5971], ["P", "2a", 0.7265, 0, 0.4034], ["O", "2a", 0.1172, 0, 0.2393], ["O", "2a", 0.5258, 0, 0.5411], ["O", "2a", 0.9176, 0, 0.6776], ["O", "4b", 0.2271, 0.3494, 0.2209], ["O", "4b", 0.2598, 0.1736, 0.7894]]}}, "notes_on_the_results": {"notes": ["Through its 6 O, Mg shares edges with 3 Mg and 1 V, and corners with 2 V and 3 P. Through its 5 O, V shares edges with 2 Mg, and corners with 4 Mg and 2 P. Through its 4 O, P shares corners with 6 Mg and 2 V.", "The MgV₂O₆ in the mixture lies 13 meV per atom below a measured form, which is in space group C2/m (COD 1522587).", "No moments survive from a start with parallel spins.", "The band gap is indirect, from the zone-boundary point k = (0, 0, 0.5) to a point near k = (0.2, 0, −0.1). The least direct gap lies at Γ. Here k is in the reciprocal axes of the conventional cell."]}, "run_times": {"relaxation_and_ground_state": ["The learned potential PET-OMat, first guess at the structure, which DFT may not use (11 atoms): 20 s on 4 vCPUs (AMD EPYC).", "r²SCAN single point, 2 runs (11 atoms): 18 s (80 k-points, spin-polarised) and 19 s (324 k-points) on 4 vCPUs (AMD EPYC).", "r²SCAN relaxation (11 atoms, 80 k-points, 8 steps): 20 s on 4 vCPUs (AMD EPYC).", "r²SCAN single point with band energies, 2 runs (11 atoms, 80 k-points): 11 s (bands at 32 k-points) and 22 s (bands at 147 k-points) on 4 vCPUs (AMD EPYC).", "Together these used 7.3 vCPU-minutes."]}}